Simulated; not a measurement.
{"material": "amorphous SiO₂/largely crystalline HfO₂ with an oxide layer of 50% Ga and 50% In", "family": "dipole layers between amorphous silica and largely crystalline hafnia", "design": {"dopant": "Ga", "codopant": "In", "share": 50}, "added_cations_1e14_per_cm2": {"Ga": 3.63, "In": 3.63}, "method": "Learned potentials made this structure. NEP89 quenched the two films, and PET-MAD relaxed them, and then, with every mass set to 25 u, melted the middle of the stack at 5000 K, held it at 3200 K for 4.5 ps, cooled it to 1400 K in 9 ps and then to 100 K, and relaxed it. r²SCAN at 500 eV (PAW, Γ point, dipole correction) then relaxed it for up to 12 steps, towards 0.12 eV/Å. Atoms tagged 0 stayed where the potentials put them, and those tagged 2 moved as one body. The undoped stacks' and crystalline oxides' values were calculated beforehand in the DFT code, with the same PAW files. A threshold shift is the vacuum step of a blank, which is the same stack with a layer of HfO₂, less this stack's.", "check_against_measurements": "This method missed its check: for six elements, differences between mean shifts were 0.32 V off, where 0.25 was allowed and predicting no change gives 0.44. That supports a large change's direction, and not its size. The other quantities are unchecked. No measured shift was compared for Ga. No measured shift was compared for In.", "limits": "There is no silicon channel, gate metal or fixed charge, and the layer was put at the interface by hand. The potentials have no explicit long-range electrostatics. PET-MAD's energies favour large dipoles more than r²SCAN's do, so it probably exaggerates differences between layers. The slab's free faces can set its gap. The melt's height is fixed by an assumed volume for each oxide, which the added thickness mostly repeats.", "note": "This is one small glass. Its step scatters from glass to glass by 0.6 to 1.2 V, depending on the layer, so only the mean of many is a prediction. A state's shares are as the DFT code divides it among the atoms, and another division would give other shares.", "zero_of_the_shifts": "The blank only adds HfO₂ to HfO₂, which should shift nothing, yet its vacuum step lies 0.26 ± 0.05 V from that of the stack with no layer, for an unknown cause. So the zero of these shifts is unsure by about that much, and those from the blank were mostly more negative than the measured ones. This layer's mean shift is negative from the blank and positive from the stack with no layer, so the calculation doesn't show which way it moves a threshold.", "threshold_shift_of_all_cells_V": {"mean": -0.091, "standard_error": 0.069, "cells": 128, "mean_from_the_stack_with_no_layer": 0.173}, "r2SCAN": {"vacuum_step_hafnia_less_silica_eV": -2.487, "slab_gap_eV": 2.708, "highest_filled_state_shares": {"Si": 0.02, "O": 0.96, "Hf": 0.0, "Ga": 0.01, "In": 0.01}, "lowest_empty_state_shares": {"Si": 0.01, "O": 0.55, "Hf": 0.1, "Ga": 0.06, "In": 0.28}, "threshold_shift_V": 0.465, "largest_force_left_eV_per_angstrom": 0.117, "dopants": {"Ga": {"effective_coordination_number": 3.99, "oxygen_bond_angstrom": 1.864, "share_of_its_oxygens_on_Si": 0.6, "share_of_its_oxygens_on_Hf": 0.4}, "In": {"effective_coordination_number": 4.46, "oxygen_bond_angstrom": 2.101, "share_of_its_oxygens_on_Si": 0.35, "share_of_its_oxygens_on_Hf": 0.65}}, "Si_O_Si_bridges": 40, "oxygens_on_one_Si": 16, "O_O_bonds": 0}, "structure_from_the_learned_potentials": {"cell_angstrom": [10.5, 10.5, 29.0], "elements": "Si O O Si O O Si O O O O O O O O O O O Si Si O Si O O O O Si Si O O Si O O Si Si O Si O Si Si O O O O Si Si O O O O O O O Si Si O O O Si Si Si O O Si O O O Si O O O Si O Hf Hf O Hf O O O Hf O O Hf O O O O O O Hf Hf Hf O O O O Hf O Hf Hf O O Hf Hf O O Hf O Hf Hf O Hf O Hf O Hf O O O O O Hf O O Hf O O O Hf O O O O O O O O O O O Hf O Hf Ga O O Ga O O Ga In O In O O O In Ga O O O O In", "tags": "11011001011100100110111101100100010001010000011110010010001101101000101011122212211221222112121122221112122112222112111122112212112121122122111211111111111111111111", "positions_angstrom": [[5.395, 9.377, 11.067], [3.288, 6.366, 10.101], [6.627, 9.704, 5.506], [0.664, 1.4, 11.284], [9.742, 5.038, 9.356], [6.718, 4.893, 7.7], [4.509, 2.993, 8.413], [5.891, 2.917, 9.25], [7.6, 8.615, 7.798], [2.109, 1.972, 11.812], [9.227, 6.023, 11.799], [6.641, 9.465, 10.048], [5.556, 5.339, 5.363], [1.045, 4.351, 6.024], [4.163, 9.843, 10.032], [8.348, 3.036, 8.363], [1.243, 9.675, 5.637], [7.404, 4.734, 10.295], [2.556, 5.434, 11.238], [0.204, 8.68, 6.414], [5.32, 7.826, 11.549], [9.595, 0.887, 14.01], [5.691, 10.356, 12.3], [1.718, 6.366, 12.31], [4.457, 6.346, 7.482], [10.377, 0.814, 12.583], [3.956, 7.79, 14.939], [7.862, 9.688, 6.583], [9.864, 2.401, 6.326], [1.428, 4.592, 10.496], [4.021, 10.445, 8.523], [7.293, 3.114, 5.915], [2.915, 6.08, 5.39], [0.296, 3.837, 9.675], [3.371, 5.82, 8.545], [4.822, 3.277, 6.834], [7.117, 3.914, 8.944], [0.894, 0.263, 10.137], [1.555, 5.878, 6.279], [8.649, 5.776, 10.326], [3.652, 4.265, 8.963], [3.831, 10.454, 5.402], [1.917, 5.953, 7.86], [3.85, 1.557, 8.612], [6.113, 4.17, 6.361], [3.061, 2.862, 12.777], [8.131, 7.193, 9.789], [10.474, 7.662, 13.697], [10.226, 2.051, 14.963], [1.891, 1.73, 6.255], [5.171, 9.845, 7.541], [3.358, 4.327, 12.128], [8.015, 0.734, 7.072], [0.844, 2.901, 6.76], [9.318, 8.401, 14.605], [9.223, 9.119, 5.905], [2.683, 10.059, 7.687], [0.941, 3.118, 8.373], [0.174, 9.391, 9.591], [7.854, 8.724, 9.375], [2.395, 0.167, 6.2], [3.657, 6.416, 14.13], [8.03, 0.908, 13.929], [8.362, 2.306, 6.892], [0.632, 8.178, 10.527], [4.749, 7.971, 5.484], [0.517, 7.113, 6.022], [4.431, 6.442, 5.868], [9.095, 9.675, 9.774], [0.293, 8.938, 8.02], [10.299, 2.628, 10.649], [5.069, 9.499, 5.942], [8.006, 9.081, 18.022], [6.114, 2.121, 19.564], [1.019, 3.372, 15.673], [3.683, 9.139, 21.818], [4.801, 7.391, 22.106], [6.166, 0.388, 23.579], [10.095, 5.414, 18.041], [3.682, 5.644, 21.818], [4.798, 0.39, 22.104], [6.79, 5.726, 14.368], [7.425, 0.644, 19.341], [7.464, 9.133, 23.207], [3.683, 2.142, 21.816], [10.314, 7.505, 19.639], [8.934, 5.637, 21.818], [6.21, 2.134, 21.62], [8.608, 0.384, 23.629], [5.156, 8.673, 14.367], [3.877, 0.166, 18.128], [2.216, 9.138, 23.211], [4.303, 2.0, 15.28], [3.359, 3.892, 23.63], [5.139, 9.1, 18.121], [4.4, 7.253, 16.405], [8.608, 3.882, 23.628], [4.798, 3.892, 22.104], [8.613, 7.386, 23.635], [7.461, 2.133, 23.205], [8.889, 7.226, 17.933], [2.314, 0.577, 19.331], [4.421, 2.192, 13.305], [2.213, 2.14, 23.206], [6.576, 9.112, 19.495], [0.917, 3.89, 23.58], [8.935, 9.133, 21.818], [1.136, 5.68, 19.478], [7.874, 8.652, 13.899], [10.052, 7.385, 22.11], [10.048, 3.885, 22.105], [0.964, 9.129, 21.627], [7.463, 5.634, 23.207], [2.307, 7.413, 19.833], [3.795, 7.337, 18.376], [3.365, 7.392, 23.637], [1.067, 2.219, 19.425], [9.915, 2.308, 17.944], [5.007, 3.887, 19.969], [2.289, 3.837, 19.756], [6.212, 9.132, 21.623], [6.171, 7.386, 23.58], [3.661, 3.958, 18.192], [10.36, 0.394, 19.985], [6.167, 3.888, 23.578], [2.213, 5.64, 23.21], [4.516, 3.82, 16.184], [0.96, 2.134, 21.622], [10.064, 9.947, 14.84], [1.177, 9.156, 19.466], [6.211, 5.635, 21.622], [0.934, 5.212, 15.148], [0.961, 5.634, 21.624], [10.286, 3.868, 20.039], [2.598, 8.973, 17.875], [3.359, 0.391, 23.629], [8.932, 2.133, 21.814], [5.749, 0.767, 15.375], [0.922, 7.385, 23.586], [0.917, 0.39, 23.58], [7.606, 7.281, 19.702], [6.454, 5.633, 19.476], [5.095, 7.336, 19.974], [10.049, 0.384, 22.105], [1.752, 6.518, 14.198], [5.012, 0.352, 19.996], [2.367, 8.317, 14.95], [9.147, 3.905, 18.552], [7.432, 5.89, 17.57], [4.991, 5.556, 18.114], [6.497, 10.345, 13.934], [5.769, 5.555, 16.051], [9.345, 7.682, 16.038], [1.43, 9.757, 16.058], [1.952, 2.934, 17.423], [0.19, 9.634, 17.688], [2.353, 2.905, 14.315], [9.099, 0.359, 18.198], [0.082, 7.21, 11.905], [3.02, 0.63, 16.238], [7.45, 3.724, 19.174], [2.5, 5.702, 17.974], [4.717, 2.05, 18.054], [6.29, 7.228, 13.185]]}, "structure_after_r2SCAN": {"cell_angstrom": [10.5, 10.5, 29.0], "elements": "Si O O Si O O Si O O O O O O O O O O O Si Si O Si O O O O Si Si O O Si O O Si Si O Si O Si Si O O O O Si Si O O O O O O O Si Si O O O Si Si Si O O Si O O O Si O O O Si O Hf Hf O Hf O O O Hf O O Hf O O O O O O Hf Hf Hf O O O O Hf O Hf Hf O O Hf Hf O O Hf O Hf Hf O Hf O Hf O Hf O O O O O Hf O O Hf O O O Hf O O O O O O O O O O O Hf O Hf Ga O O Ga O O Ga In O In O O O In Ga O O O O In", "tags": "11011001011100100110111101100100010001010000011110010010001101101000101011122212211221222112121122221112122112222112111122112212112121122122111211111111111111111111", "positions_angstrom": [[5.387, 9.449, 11.023], [3.329, 6.427, 10.068], [6.627, 9.704, 5.506], [0.708, 1.48, 11.188], [9.742, 5.098, 9.297], [6.718, 4.893, 7.7], [4.509, 2.993, 8.413], [5.886, 2.93, 9.26], [7.6, 8.615, 7.798], [2.167, 2.046, 11.686], [9.275, 6.022, 11.768], [6.646, 9.532, 10.025], [5.556, 5.339, 5.363], [1.045, 4.351, 6.024], [4.132, 9.846, 10.021], [8.348, 3.036, 8.363], [1.243, 9.675, 5.637], [7.426, 4.752, 10.282], [2.57, 5.52, 11.191], [0.204, 8.68, 6.414], [5.315, 7.91, 11.533], [9.594, 1.011, 13.865], [5.643, 10.493, 12.211], [1.75, 6.456, 12.264], [4.457, 6.346, 7.482], [10.455, 0.894, 12.5], [3.98, 8.053, 14.828], [7.862, 9.688, 6.583], [9.864, 2.401, 6.326], [1.425, 4.701, 10.452], [4.021, 10.445, 8.523], [7.293, 3.114, 5.915], [2.915, 6.08, 5.39], [0.308, 3.911, 9.635], [3.371, 5.82, 8.545], [4.822, 3.277, 6.834], [7.117, 3.914, 8.944], [0.9, 0.343, 10.044], [1.555, 5.878, 6.279], [8.658, 5.804, 10.302], [3.652, 4.265, 8.963], [3.831, 10.454, 5.402], [1.917, 5.953, 7.86], [3.85, 1.557, 8.612], [6.113, 4.17, 6.361], [3.076, 2.948, 12.673], [8.12, 7.245, 9.846], [10.512, 7.763, 13.633], [10.196, 2.173, 14.842], [1.891, 1.73, 6.255], [5.171, 9.845, 7.541], [3.383, 4.423, 12.072], [8.015, 0.734, 7.072], [0.844, 2.901, 6.76], [9.346, 8.538, 14.488], [9.223, 9.119, 5.905], [2.683, 10.059, 7.687], [0.941, 3.118, 8.373], [0.18, 9.446, 9.564], [7.855, 8.764, 9.371], [2.395, 0.167, 6.2], [3.727, 6.643, 14.059], [8.036, 1.017, 13.715], [8.362, 2.306, 6.892], [0.664, 8.27, 10.531], [4.749, 7.971, 5.484], [0.517, 7.113, 6.022], [4.431, 6.442, 5.868], [9.101, 9.712, 9.765], [0.293, 8.938, 8.02], [10.318, 2.725, 10.638], [5.069, 9.499, 5.942], [7.907, 9.357, 17.893], [6.01, 2.397, 19.428], [0.986, 3.523, 15.515], [3.543, 9.42, 21.68], [4.661, 7.672, 21.968], [6.026, 0.669, 23.441], [9.977, 5.7, 17.942], [3.542, 5.925, 21.68], [4.658, 0.67, 21.966], [6.812, 5.89, 14.341], [7.317, 0.918, 19.207], [7.324, 9.414, 23.069], [3.543, 2.423, 21.678], [10.182, 7.808, 19.484], [8.794, 5.918, 21.68], [6.07, 2.415, 21.482], [8.468, 0.664, 23.491], [5.232, 8.891, 14.306], [3.757, 0.443, 18.038], [2.076, 9.419, 23.073], [4.317, 2.203, 15.195], [3.219, 4.172, 23.492], [5.029, 9.392, 18.017], [4.354, 7.538, 16.32], [8.468, 4.163, 23.49], [4.658, 4.173, 21.966], [8.473, 7.666, 23.497], [7.321, 2.414, 23.067], [8.769, 7.489, 17.82], [2.192, 0.852, 19.236], [4.441, 2.309, 13.226], [2.073, 2.421, 23.068], [6.47, 9.398, 19.364], [0.777, 4.171, 23.442], [8.795, 9.414, 21.679], [1.021, 5.957, 19.344], [7.937, 8.765, 13.738], [9.912, 7.666, 21.972], [9.908, 4.166, 21.967], [0.824, 9.409, 21.489], [7.324, 5.915, 23.069], [2.174, 7.691, 19.707], [3.673, 7.604, 18.254], [3.225, 7.673, 23.499], [0.931, 2.489, 19.278], [9.792, 2.599, 17.808], [4.868, 4.146, 19.833], [2.147, 4.104, 19.614], [6.072, 9.412, 21.485], [6.031, 7.666, 23.442], [3.546, 4.214, 18.068], [10.211, 0.667, 19.844], [6.027, 4.169, 23.44], [2.073, 5.921, 23.072], [4.401, 4.065, 16.064], [0.82, 2.414, 21.484], [10.053, 10.088, 14.708], [1.046, 9.447, 19.323], [6.071, 5.916, 21.484], [1.016, 5.375, 15.055], [0.821, 5.915, 21.486], [10.146, 4.139, 19.906], [2.489, 9.244, 17.756], [3.219, 0.672, 23.491], [8.793, 2.414, 21.676], [5.805, 1.017, 15.286], [0.782, 7.666, 23.447], [0.778, 0.671, 23.442], [7.477, 7.563, 19.585], [6.33, 5.909, 19.347], [4.966, 7.599, 19.844], [9.909, 0.665, 21.967], [1.816, 6.704, 14.12], [4.893, 0.644, 19.874], [2.389, 8.562, 14.809], [9.019, 4.189, 18.409], [7.316, 6.147, 17.467], [4.87, 5.81, 17.992], [6.457, 10.556, 13.821], [5.646, 5.785, 15.926], [9.342, 7.9, 15.96], [1.396, 9.989, 15.897], [1.866, 3.129, 17.3], [0.138, 10.006, 17.534], [2.33, 3.003, 14.188], [8.983, 0.646, 18.018], [0.092, 7.248, 11.849], [3.01, 0.848, 16.104], [7.331, 3.996, 19.06], [2.392, 5.963, 17.856], [4.638, 2.306, 17.901], [6.37, 7.386, 13.126]]}, "run_times": ["melt and quench of 2 cells with the learned potential PET-MAD, 64 runs (164 atoms): 2,065 to 4,685 s each on 4 vCPUs (AMD EPYC, Intel Xeon).", "r²SCAN relaxation, 128 runs (164 atoms): 97 to 764 s each on 16 vCPUs (AMD EPYC, Intel Xeon).", "HSE06 single point, 4 runs (164 atoms): 404 to 773 s each on 16 vCPUs (AMD EPYC, Intel Xeon)."]}